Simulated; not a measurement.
{"formula": "Sr2TiSnO6", "space_group": "C2/m", "property": "phonon spectrum", "method": {"name": "harmonic phonons by finite displacements in r²SCAN", "program": "Our DFT code for the forces and phonopy 4.13 for the interpolation, with our own scripts for the force constants and sums", "known_error": "In our tests of r²SCAN, 11 of 136 crystals with a measured structure had an imaginary mode, and in 7 crystals whose lowest mode was at 20i to 73i cm⁻¹, VASP's lay within 9 cm⁻¹ of it."}, "notes": ["The force constants are from frozen waves at 6 distinct wavevectors, on a superlattice that is at least 11 Å across.", "The LO–TO splitting is from Born charges and ε∞ found by perturbation theory in our DFT code with r²SCAN.", "The zone's boundary is listed only where a wave doubles the cell.", "The dispersion's lines are in the reciprocal axes of the conventional cell, and run from Γ up to the wave that doubles the primitive cell. A point with * is interpolated, which is least sure for the lowest branches, and can make a real mode imaginary. At ζ = 0 the longitudinal modes have their shift for that direction. A mode with * that lies below the lowest calculated one may be the interpolation's own error.", "A negative frequency is an imaginary one.", "Wavevectors q are in the reciprocal axes of the conventional cell.", "The values leave out spin–orbit coupling.", "The remaining notes are on the crystal's structure and ground state.", "In a wide-gap oxide of Ti, V, Nb, Ta, Mo or W, the gap in r²SCAN is typically 0 to 15% below the measured edge of absorption, by our tests."], "caution": "Some of these results are doubtful; see the notes after them.", "structure": {"cell": {"a": 9.726, "b": 5.62, "c": 5.651, "beta": 125.44}, "sites": [["Sr", "4i", 0.2502, 0, 0.7534], ["Ti", "2a", 0, 0, 0], ["Sn", "2d", 0, 0.5, 0.5], ["O", "4i", 0.2442, 0, 0.2974], ["O", "8j", 0.0279, 0.2447, 0.7839]], "relaxed_in": "r²SCAN", "starting_structure": "a calculated one from the Alexandria database"}, "values": {"has_imaginary_modes": true, "most_imaginary_frequency_cm-1": -35, "most_imaginary_at": "q = (1, 0, 0)", "highest_frequency_cm-1": 804, "optical_frequencies_at_gamma_cm-1": [50, 59, 131, 133, 137, 142, 142, 163, 187, 227, 240, 243, 261, 273, 302, 354, 357, 358, 402, 413, 421, 515, 518, 586, 592, 604, 804], "frequencies_at_zone_boundary_cm-1": {"q = (1, 0, 0)": [-35, 91, 98, 118, 123, 135, 140, 146, 162, 169, 229, 243, 256, 264, 272, 292, 302, 302, 314, 342, 414, 427, 447, 496, 522, 573, 576, 591, 724, 781], "q = (1, 0, 1/2)": [81, 90, 101, 103, 113, 119, 144, 176, 186, 193, 194, 205, 226, 262, 281, 283, 307, 314, 344, 354, 356, 378, 452, 477, 497, 510, 596, 597, 775, 795], "q = (0, 0, 1/2)": [83, 89, 100, 107, 113, 116, 153, 156, 178, 191, 198, 211, 227, 259, 280, 280, 299, 321, 350, 353, 361, 372, 458, 479, 502, 504, 590, 601, 774, 796], "q = (1/2, 1/2, 0)": [86, 92, 105, 107, 119, 124, 158, 167, 178, 197, 212, 235, 240, 257, 267, 275, 299, 309, 351, 362, 366, 380, 438, 465, 501, 513, 596, 603, 773, 793], "q = (1/2, 1/2, 1/2)": [91, 97, 101, 103, 108, 122, 142, 143, 170, 181, 232, 240, 255, 263, 275, 281, 285, 314, 325, 332, 415, 417, 445, 498, 524, 575, 583, 587, 727, 778]}, "dispersion_cm-1": {"(ζ, 0, 0)": {"ζ = 0": [0, 0, 0, 50, 59, 131, 133, 137, 142, 161, 164, 187, 227, 240, 259, 273, 297, 338, 354, 357, 402, 413, 421, 459, 515, 518, 586, 604, 756, 804], "ζ = 1/2*": [-43, 80, 103, 118, 118, 120, 140, 142, 153, 160, 187, 237, 249, 250, 264, 275, 286, 316, 339, 345, 412, 425, 432, 473, 515, 530, 578, 594, 747, 798], "ζ = 7/12*": [-43, 88, 106, 116, 121, 122, 144, 145, 158, 170, 195, 248, 251, 255, 257, 268, 290, 318, 334, 341, 413, 427, 436, 478, 516, 537, 577, 593, 742, 795], "ζ = 1": [-35, 91, 98, 118, 123, 135, 140, 146, 162, 169, 229, 243, 256, 264, 272, 292, 302, 302, 314, 342, 414, 427, 447, 496, 522, 573, 576, 591, 724, 781]}, "(0, ζ, 0)": {"ζ = 0": [0, 0, 0, 50, 59, 133, 137, 142, 142, 159, 163, 187, 235, 243, 257, 261, 302, 336, 357, 358, 402, 413, 421, 450, 515, 518, 592, 604, 755, 804], "ζ = 1/2*": [77, 89, 101, 118, 124, 137, 140, 164, 177, 185, 197, 229, 243, 265, 279, 283, 296, 313, 320, 346, 382, 396, 455, 464, 513, 532, 577, 612, 762, 791], "ζ = 1": [-35, 91, 98, 118, 123, 135, 140, 146, 162, 169, 229, 243, 256, 264, 272, 292, 302, 302, 314, 342, 414, 427, 447, 496, 522, 573, 576, 591, 724, 781]}, "(0, 0, ζ)": {"ζ = 0": [0, 0, 0, 50, 59, 131, 133, 137, 142, 145, 172, 187, 227, 240, 244, 273, 302, 339, 354, 358, 402, 413, 421, 472, 515, 518, 586, 596, 760, 804], "ζ = 1/24*": [-3, 12, 22, 54, 62, 131, 133, 136, 142, 145, 170, 189, 227, 241, 245, 274, 302, 338, 354, 357, 402, 413, 422, 472, 515, 518, 586, 596, 760, 804], "ζ = 1/4*": [54, 64, 102, 106, 121, 125, 130, 132, 148, 156, 167, 208, 220, 245, 265, 293, 311, 322, 336, 339, 396, 405, 440, 476, 508, 510, 587, 599, 764, 803], "ζ = 1/2": [83, 89, 100, 107, 113, 116, 153, 156, 178, 191, 198, 211, 227, 259, 280, 280, 299, 321, 350, 353, 361, 372, 458, 479, 502, 504, 590, 601, 774, 796]}}, "density_of_states": {"bin_width_cm-1": 50, "percent_of_modes": [0, 7, 15, 11, 9, 12, 10, 6, 3, 5, 6, 7, 1, 0, 1, 5, 0], "percent_imaginary": 0.1}, "mean_frequency_cm-1": null, "zero_point_energy_meV_per_atom": null, "vibrational_entropy_J_per_K_mol_atoms": null, "isochoric_heat_capacity_J_per_K_mol_atoms": null}, "ground_state": {"method": "r²SCAN", "program": "our DFT code", "energy_above_hull_meV_per_atom": 8, "magnetic_order": "none"}, "notes_on_the_results": {"notes": ["There are imaginary modes at 1 of the 6 wavevectors that were calculated. The lowest calculated mode is 35i cm⁻¹ at the zone-boundary point q = (1, 0, 0). It has 64% of its kinetic energy on O and 36% on Sr. O moves furthest. So the crystal would distort at 0 K, unless zero-point motion prevents it. Heat can make such a structure stable, which harmonic phonons can't show.", "The optical frequencies at Γ are without the shift of the longitudinal modes, which takes none above the highest.", "The sums over the modes don't count as values, since they need every mode to be real. With every imaginary mode, which is 0.1% of all, taken as a real one of the same size, the sums over the zone give a mean frequency of 318 cm⁻¹, a zero-point energy of 59.1 meV per atom, and at 298 K an entropy of 22.1 and a heat capacity of 20.0 J/(K·mol of atoms). The lowest gap in the spectrum runs from 612 to 724 cm⁻¹."]}, "run_times": {"this_property": ["Our DFT code, r²SCAN single point, 85 runs: from 7 s (10 atoms, 4×4×4 k-mesh) to 41 s (20 atoms, 32 k-points) on 4 vCPUs (Intel Xeon), summing to 32 min.", "Our DFT code, r²SCAN DFPT permittivity and Born charges with their ground state (10 atoms, 4×4×4 k-mesh, further k-points of its own for the field's response): 14 s on 16 vCPUs (Intel Xeon).", "phonopy, phonon spectrum and thermal properties from given force constants (10 atoms): 5 s on 4 vCPUs (Intel Xeon).", "phonopy, phonon density of states from given force constants (10 atoms): 3 s on 4 vCPUs (Intel Xeon).", "phonopy, phonon dispersion from given force constants (10 atoms): 1 s on 4 vCPUs (Intel Xeon).", "Together these used 2.2 vCPU-hours."]}}